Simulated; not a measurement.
{"formula": "NaLiAlF5", "space_group": "C2/c", "property": "effective masses", "method": {"name": "r²SCAN without spin–orbit coupling or phonons, as the bare bands' conductivity masses, averaged over each edge's carriers at 300 K", "program": "The DFT code and BoltzTraP2 26.3.1", "known_error": "We have no test on bands as narrow as its holes', whose masses depend strongly on the functional, and whose real carriers often hop as small polarons, while in our tests the electrons' masses of 12 semiconductors were 8% off HSE06's."}, "notes": ["A carrier's mass is the harmonic mean over directions.", "The distance to the next band is the least at one k-point, among the states within 0.1 eV of the edge.", "The remaining notes are on the crystal's structure and ground state.", "The gap of a halide in r²SCAN is typically 25 to 35% too narrow, by our tests."], "values": {"electron_mass_mₑ": 0.62, "electron_masses_by_direction_mₑ": {"at 6° from [10−1]": 0.61, "across that direction": 0.62}, "electron_density_of_states_mass_mₑ": 0.61, "effective_density_of_conduction_states_at_300_K_per_cm3": 1.2e+19, "conduction_bottom_at": "Γ", "distance_to_the_next_conduction_band_eV": 3.09, "hole_mass_mₑ": 8.5, "hole_masses_by_direction_mₑ": {"at 10° from the normal to the bc plane": 6.5, "along b": 6.5, "at 10° from c": 22}, "hole_density_of_states_mass_mₑ": 8.5, "effective_density_of_valence_states_at_300_K_per_cm3": 6.2e+20, "valence_top_at": "Γ", "distance_to_the_next_valence_band_eV": 0.03}, "structure": {"cell": {"a": 6.389, "b": 8.794, "c": 7.05, "beta": 113.45}, "sites": [["Na", "4e", 0, 0.3339, 0.25], ["Li", "4e", 0, 0.6872, 0.25], ["Al", "4a", 0, 0, 0], ["F", "4e", 0, 0.0604, 0.25], ["F", "8f", 0.096, 0.1888, 0.593], ["F", "8f", 0.209, 0.4451, 0.9197]], "relaxed_in": "r²SCAN", "starting_structure": "a calculated one from the Alexandria database"}, "ground_state": {"method": "r²SCAN", "program": "dft", "energy_above_hull_meV_per_atom": 10, "magnetic_order": "none"}, "run_times": {"this_property": ["r²SCAN single point with band energies, 5 runs (16 atoms, 48 k-points): from 10 s (bands at 146 k-points) to 20 s (bands at 320 k-points) on 16 vCPUs (Intel Xeon), summing to 80 s.", "BoltzTraP2, band interpolation and Boltzmann transport (16 atoms, 7 bands, 501 irreducible k-points): 7 s on 4 vCPUs (AMD EPYC).", "Together these used 22 vCPU-minutes."]}}